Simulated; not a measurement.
{"formula": "Ba3Lu2O7", "space_group": "I4/mmm", "property": "magnetic moments under pressure", "method": {"name": "r²SCAN, from cells of slightly less and more volume with the shape and atoms relaxed, at 0 K", "program": "dft", "known_error": "In our tests of r²SCAN on three strongly magnetic metals, the net moment's fall with pressure was within 12% of the measured one in two of them, but three times too small in YFe₂, and in 29 crystals whose d ln m/d ln V was 1 or more, another meta-GGA found no magnetic order in half, and typically differed by a factor of two in the rest."}, "notes": ["The remaining notes are on the crystal's structure and ground state.", "Without a U, r²SCAN can turn an insulating oxide or halide with moments into a metal.", "r²SCAN can give a metal moments that are too large, or that the real one lacks, and can choose the wrong order."], "caution": "The crystal's structure or ground state is in some doubt; see the notes after the results.", "values": {"log_moment_slope_with_log_volume": 0.26, "hydrostatic_bulk_modulus_GPa": 102}, "structure": {"cell": {"a": 4.283, "c": 21.842}, "sites": [["Ba", "2a", 0, 0, 0], ["Ba", "4e", 0, 0, 0.1843], ["Lu", "4e", 0, 0, 0.4019], ["O", "2b", 0, 0, 0.5], ["O", "4e", 0, 0, 0.3031], ["O", "8g", 0, 0.5, 0.0976]], "relaxed_in": "r²SCAN", "starting_structure": "a calculated one from the Alexandria database"}, "ground_state": {"method": "r²SCAN", "program": "dft", "energy_above_hull_meV_per_atom": 71, "magnetic_order": "ferromagnetic", "kind_of_order_is_decided_in_this_method": false}, "notes_on_the_results": {"notes": ["With 2% less and more volume (steps of 0.02 in ln V), and the shape and atoms relaxed, in the same magnetic order, the pressure changes by +2.15 and −1.92 GPa, which is a bulk modulus of 102 GPa. Each 1% of volume changes a by 0.34% and c by 0.32%.", "The integral of the spin density's size, which is 0.19 μB per atom, changes by −0.49% when squeezed and by +0.56% when stretched, so d ln m/d ln V is 0.26. The net moment changes by −0.002 and +0.002 μB per formula unit.", "The remaining notes are on the crystal's structure and ground state.", "The magnetic order is undecided, since the lowest states are too close to rank with confidence.", "Its largest moments lie on anions, and r²SCAN could have missed a gap that needs a distortion, or an order of the orbitals or charges."]}, "run_times": {"this_property": ["r²SCAN relaxation in a fixed cell, 5 runs (12 atoms, 512 k-points, spin-polarised): from 21 s (2 steps) to 39 s (5 steps) on 16 vCPUs (AMD EPYC), summing to 2.4 min."]}}